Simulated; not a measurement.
{"step": "Si–Si + HF → Si–F + H–Si", "site": "a vacancy of O", "place": "0.9 Å into the Si₀.₅Ge₀.₅ from interface 1, strained Si₀.₅Ge₀.₅(001) under SiO₂", "stack": "SiO₂ on strained Si₀.₅Ge₀.₅(001)", "series": ["the reactions of one O vacancy (at O208, a vacancy of O) in a stack of SiO₂ on strained Si₀.₅Ge₀.₅(001), by the reagent", "the step Si–Si + HF → Si–F + H–Si, at the O vacancy of amorphous SiO₂ in a stack of SiO₂ on strained Si₀.₅Ge₀.₅(001), by its depth at interface 1, strained Si₀.₅Ge₀.₅(001) under SiO₂", "Si–Si + HF → Si–F + H–Si, at the vacancy that O208 leaves in a stack of SiO₂ on Si(001) (model 3), and in stacks of the same bonding, by the channel's share of Ge"], "model": "The clean cell has 208 atoms and is 10.9 × 10.9 Å in the plane. It repeats 18 Å of Si₀.₅Ge₀.₅ and 12 Å of amorphous SiO₂, with no vacuum. In the plane the Si₀.₅Ge₀.₅ has r²SCAN's lattice constant of Si (a = 5.444 Å). The alloy is ordered, but its atoms that bond to the film's anions are all Si, and so are those that bear H. Its band edges are those of a 16-atom cell, which in r²SCAN lay within 0.06 eV (about 10% of the gap) of the mean of six random 64-atom ones. The film is one small, fully bonded network of about 2.2 g/cm³, which stands in for the glass. The channel's atoms with one, two and three bonds to O number 2, 5 and 2 at interface 1, and 2, 5 and 0 at interface 2. The cell has the bonds of a model of SiO₂ on Si(001). That is one of 48 networks that were annealed by switching bonds under a model of springs, with six H atoms on chosen sorts of site. The learned potential PET-MAD relaxed the lowest, and r²SCAN chose among eight for a low energy, a clean gap, a small field in the channel and a usual density. The cell was aged until 47 anneals and pushes with PET-MAD proposed nothing that r²SCAN put 0.01 eV lower. r²SCAN then relaxed its atoms and its period. A real interface has many local structures, and this is only one. The disorder of so small a cell leaves a built-in field of about 0.5 V/nm in the film, in HSE06, which shifts its levels with depth.", "method": "Plane-wave PAW DFT in our DFT code, with waves that fade out about a cutoff of 510 eV and end at 561, the one k-point (¼, ¼, ¼) and 0.01 eV of Gaussian smearing. A model of springs sketched routes for this step, with its possible partners and the sides from which they meet. A learned potential followed those, and proposed 2 routes. The meta-GGA r²SCAN took a single point at each one's top, and relaxed the ends of each, with all atoms free in a fixed lattice. It ran a climbing-image nudged elastic band of five inner images on 2 of them, and the one with about the lowest top is given, with a preference for the named bonds and for low ends. The screened hybrid HSE06 then relaxed that route's ends and band again. The values in the double range-separated hybrid HISS are single points on HSE06's structures. The values in r²SCAN+rVV10 and the GGA RPBE are single points on r²SCAN's structures. The periodic images of each stage's fitted dipole are removed by this study's own model of layered dielectrics. Every functional's start, top and end were solved with a search for lower electronic states. This is one step at one site of one model, and another mechanism can be lower. The energies have no vibrations, tunnelling or temperature.", "known_errors": "Against 10 measured activation energies of H₂'s reaction with dangling bonds and of the H's loss, with zero-point terms, HSE06 was 0.35 eV off on average (16% of their size). That missed our marks, but beat predicting no change between like cases. The others' mean misses were: HISS 0.36 eV (17%), r²SCAN 0.39 eV (18%). At the Si and Ge of a channel, its barriers counted from H₂ in the gas were on average 0.33 eV too low (21%), and its energies to free an H atom 0.48 eV too high (18%). Some of the measured barriers count from H₂ dissolved in the oxide, which could move that first error by 0.1 eV (6%) either way. Those are all in Si, SiGe, SiC or SiO₂, and no other material's, passivant's or step's energy was checked. In 162 cases drawn at random, a wider search from another seed found a top over 0.1 eV lower in r²SCAN for 11, by up to 1.05 eV (65% of its barrier). In 124 cases, VASP's r²SCAN barrier on the same structures differed by 0.01 eV on average (0.9%). A site alone was relaxed once from the clean stack's structure, with no search for lower forms. ", "notes": ["In r²SCAN another route's start, with the reactants placed otherwise, lies 0.17 eV under this one's, so the barrier from there is that much higher."], "conventions": "The reaction energy is the end's less the start's. Each is this route's own local minimum, with the reactants or the products side by side, and their lowest form can lie well under it. Atoms keep their numbers in the clean stack, but for added ones and the site's own H, which follow those, and z runs across the layers. Each near atom is given in one periodic image, so a bond may cross the cell's edge. An IAO charge is an atom's charge in our DFT code's intrinsic atomic orbitals.", "bonds_in_HSE06": {"broken": ["Si98–Si99", "F209–H210"], "formed": ["Si98–F209", "Si99–H210"]}, "barrier_eV": {"HSE06": 0.78, "HISS": 0.86, "r²SCAN": 0.75, "r²SCAN+rVV10": 0.75, "RPBE": 0.78}, "reverse_barrier_eV": {"HSE06": 2.4, "HISS": 2.69, "r²SCAN": 2.43, "r²SCAN+rVV10": 2.4, "RPBE": 2.05}, "reaction_energy_eV": {"HSE06": -1.62, "HISS": -1.83, "r²SCAN": -1.68, "r²SCAN+rVV10": -1.65, "RPBE": -1.26}, "eV over the neutral site alone and HF in the gas": {"start": {"HSE06": 0.17, "HISS": 0.12, "r²SCAN": -0.03, "r²SCAN+rVV10": -0.18, "RPBE": 0.48}, "top": {"HSE06": 0.95, "HISS": 0.97, "r²SCAN": 0.72, "r²SCAN+rVV10": 0.57, "RPBE": 1.26}, "end": {"HSE06": -1.46, "HISS": -1.71, "r²SCAN": -1.71, "r²SCAN+rVV10": -1.83, "RPBE": -0.78}}, "agreement_of_the_functionals": {"spread_of_the_barrier": "0.11 eV, or 14% of HSE06's barrier", "all_give_the_reaction_energy_one_sign": true}, "paths": {"HSE06": {"distance_along_it_angstrom": [0.0, 0.94, 1.73, 2.7, 3.41, 4.14, 4.77], "uncorrected_energy_eV": [0.0, 0.08, 0.39, 0.78, -0.51, -1.48, -1.62], "lengths_angstrom": {"Si98–Si99": [2.61, 2.66, 2.83, 3.08, 3.22, 3.62, 3.74], "Si98–F209": [2.86, 2.76, 2.71, 2.07, 1.67, 1.61, 1.6], "Si99–H210": [2.55, 2.62, 2.4, 2.08, 1.54, 1.47, 1.48], "F209–H210": [0.93, 0.93, 0.93, 0.98, 1.54, 1.93, 2.1]}}, "r²SCAN": {"distance_along_it_angstrom": [0.0, 0.56, 1.4, 1.99, 2.8, 3.91, 4.82], "uncorrected_energy_eV": [0.0, 0.03, 0.26, 0.43, 0.75, -1.31, -1.68], "lengths_angstrom": {"Si98–Si99": [2.62, 2.63, 2.76, 2.91, 3.09, 3.47, 3.73], "Si98–F209": [2.85, 2.78, 2.91, 2.78, 2.13, 1.62, 1.61], "Si99–H210": [2.6, 2.65, 2.49, 2.31, 2.05, 1.47, 1.47], "F209–H210": [0.94, 0.94, 0.93, 0.94, 1.0, 1.84, 2.11]}}}, "hydrogen's_vibrations_in_r²SCAN": {"moving_atoms_with_all_others_held": ["H210"], "harmonic_modes_per_cm": {"start": [484, 641, 3635], "top": [523, 554, 2421], "end": [570, 749, 2231]}, "note": "The top's unstable mode needs atoms that are held here, so it isn't among these, and the top's zero-point term keeps a mode too many.", "zero_point_energy_to_add_eV": {"barrier": {"H": -0.078, "D": -0.055}, "reverse_barrier": {"H": -0.003, "D": -0.002}, "reaction_energy": {"H": -0.075, "D": -0.053}}}, "rates": {"about": "Estimates as (kT/h) exp(−barrier/kT), with any zero-point term above, and with no entropy or tunnelling. They are for atoms that already lie as at that end, so the supply of a reactant isn't in them. A barrier under 0.15 eV has none, nor has a path with no top between its ends, or an end that is held or that lies over a dip. The isotope ratio is from the harmonic partition functions of the modes above. An error of 0.1 eV is a factor of 18 at 125 °C, and of 6 at 400 °C.", "forward at 125 °C": {"log10_per_second": {"HSE06": 4.0, "HISS": 3.0, "r²SCAN": 4.4, "r²SCAN+rVV10": 4.4, "RPBE": 4.0}, "spread_in_decades": 1.4, "rate_over_that_with_D_for_every_moving_H": 1.9}, "forward at 400 °C": {"log10_per_second": {"HSE06": 7.9, "HISS": 7.3, "r²SCAN": 8.1, "r²SCAN+rVV10": 8.1, "RPBE": 7.9}, "spread_in_decades": 0.8, "rate_over_that_with_D_for_every_moving_H": 1.4}, "reverse at 125 °C": {"log10_per_second": {"HSE06": -17.4, "HISS": -21.1, "r²SCAN": -17.8, "r²SCAN+rVV10": -17.4, "RPBE": -13.0}, "spread_in_decades": 8.1, "rate_over_that_with_D_for_every_moving_H": 1.0}, "reverse at 400 °C": {"log10_per_second": {"HSE06": -4.8, "HISS": -7.0, "r²SCAN": -5.0, "r²SCAN+rVV10": -4.8, "RPBE": -2.2}, "spread_in_decades": 4.8, "rate_over_that_with_D_for_every_moving_H": 1.0}}, "electrons_in_HSE06": {"gap of Si₀.₅Ge₀.₅, eV": 0.74, "start": {"iao_charges": {"F209": -0.49, "H210": 0.47, "Si99": 0.54, "Si98": 0.61}}, "top": {"iao_charges": {"F209": -0.42, "H210": 0.4, "Si99": 0.38, "Si98": 0.79}}, "end": {"iao_charges": {"F209": -0.53, "H210": -0.14, "Si99": 0.73, "Si98": 1.1}}}, "ends_in_HSE06": {"start": [{"atom": "F209", "bonds_angstrom": {"H210": 0.933}}, {"atom": "H210", "bonds_angstrom": {"F209": 0.933}}, {"atom": "Si99", "bonds_angstrom": {"O190": 1.692, "Si92": 2.349, "Ge91": 2.387, "Si98": 2.61}, "bond_angles_degrees": [100.9, 104.8, 104.9, 108.0, 113.1, 123.8]}, {"atom": "Si98", "bonds_angstrom": {"O203": 1.654, "Ge95": 2.314, "Si90": 2.314, "Si99": 2.61}, "bond_angles_degrees": [95.7, 99.8, 106.8, 108.9, 113.0, 132.6]}], "end": [{"atom": "F209", "bonds_angstrom": {"Si98": 1.605}}, {"atom": "H210", "bonds_angstrom": {"Si99": 1.475}}, {"atom": "Si99", "bonds_angstrom": {"H210": 1.475, "O190": 1.634, "Si92": 2.323, "Ge91": 2.338}, "bond_angles_degrees": [99.9, 100.0, 108.4, 112.1, 115.6, 117.8]}, {"atom": "Si98", "bonds_angstrom": {"F209": 1.605, "O203": 1.633, "Ge95": 2.298, "Si90": 2.32}, "bond_angles_degrees": [99.8, 101.0, 109.1, 113.9, 114.0, 116.8]}]}, "near_atoms_in_HSE06_angstrom": {"start": {"H210": [-0.81, 0.36, 0.98], "F209": [-0.23, -0.36, 1.03], "Si99": [-0.97, 0.95, -1.5], "Si98": [1.09, -0.67, -1.5], "O190": [-1.73, 1.5, -0.1], "O200": [1.74, 2.06, 1.2], "O108": [-0.67, -2.78, -1.14], "O203": [1.97, -1.36, -0.28], "O166": [-1.45, -0.58, 3.37], "Si90": [0.03, -2.39, -2.62], "O183": [0.09, 1.69, 3.19], "O157": [0.24, -2.57, 2.81], "Si131": [-3.13, 2.11, 0.52], "Ge91": [-2.7, -0.07, -2.78], "Ge95": [2.8, 0.3, -2.72], "Si92": [-0.16, 2.69, -2.85], "Si117": [1.59, 2.17, 2.81], "O188": [2.75, -2.3, 1.97], "Si124": [-1.22, -2.2, 3.41], "Si126": [-0.59, 0.56, 4.13], "Si123": [3.24, -1.99, 0.48], "O204": [-2.73, 2.63, 1.99], "O191": [-4.24, 0.92, 0.57], "O177": [-2.36, -2.91, 2.52], "Ge103": [3.97, 1.73, -1.06], "Si100": [1.02, 4.14, -1.48], "Si127": [1.73, -3.12, 2.91], "Si81": [-1.39, -1.38, -4.23], "Ge84": [1.3, 1.43, -4.25], "O152": [4.51, -0.96, 0.56], "O196": [-3.69, 3.4, -0.3], "Si85": [4.03, -1.3, -4.06]}, "top, those over 0.1 Å from the start": {"H210": [0.0, 0.0, 0.0], "F209": [0.63, -0.6, 0.45], "Si99": [-1.05, 1.02, -1.47], "Si98": [1.34, -0.93, -1.46], "O190": [-1.78, 1.65, -0.11], "O203": [2.46, -1.84, -0.67], "O166": [-1.36, -0.49, 3.1], "O183": [0.1, 1.8, 3.18], "Si124": [-1.22, -2.11, 3.28], "Si126": [-0.62, 0.62, 4.01], "Si123": [3.51, -2.16, 0.5], "O177": [-2.34, -2.84, 2.39], "O152": [4.66, -1.02, 0.64], "O196": [-3.76, 3.42, -0.22]}, "end, those over 0.1 Å from the start": {"H210": [-0.22, 0.2, -1.44], "F209": [1.05, -0.58, 0.03], "Si99": [-1.3, 1.2, -1.59], "Si98": [1.59, -1.15, -1.36], "O190": [-1.8, 1.65, -0.1], "O203": [2.77, -2.14, -0.82], "O166": [-1.36, -0.47, 3.1], "O183": [0.1, 1.82, 3.2], "O157": [0.28, -2.5, 2.66], "Si131": [-3.14, 2.16, 0.62], "Ge91": [-2.83, -0.04, -2.85], "Si92": [-0.19, 2.79, -2.88], "O188": [2.78, -2.3, 1.84], "Si124": [-1.17, -2.09, 3.25], "Si126": [-0.62, 0.63, 4.01], "Si123": [3.68, -2.27, 0.52], "O204": [-2.73, 2.7, 2.08], "O191": [-4.2, 0.93, 0.7], "O177": [-2.3, -2.82, 2.37], "Si127": [1.76, -3.09, 2.8], "O152": [4.74, -1.05, 0.69]}}, "other_routes_in_r²SCAN": ["Its top lies 0.15 eV over the given one's."], "run_times": ["r²SCAN relaxation in our DFT code (208 atoms): 57 s on 16 vCPUs (AMD EPYC).", "r²SCAN single point with a search for lower states in our DFT code, 5 runs (207 to 209 atoms): 113 to 301 s each on 16 vCPUs (AMD EPYC, AMD EPYC 9R45, Intel Xeon).", "sketches of the reaction's routes from a model of springs: 3 s on 2 vCPUs (Intel Xeon).", "searches for saddles and their ends with a learned potential, and not DFT (209 atoms): 41 s on one shared H100.", "r²SCAN single point in our DFT code, 2 runs (209 atoms): 48 to 49 s each on 16 vCPUs (AMD EPYC).", "r²SCAN relaxation of a reaction's end in our DFT code, 5 runs (207 to 209 atoms): 112 to 161 s each on 16 vCPUs (Intel Xeon).", "r²SCAN elastic band in our DFT code, 2 runs (209 atoms): 940 to 1,394 s each on 16 vCPUs (Intel Xeon).", "HSE06 relaxation in our DFT code (208 atoms): 292 s on 16 vCPUs (AMD EPYC).", "HSE06 single point with a search for lower states in our DFT code (208 atoms): 31 s on one H200.", "HSE06 relaxation of a reaction's end in our DFT code, 2 runs (209 atoms): 478 to 804 s each on 16 vCPUs (Intel Xeon, Intel Xeon Platinum 8488C).", "HSE06 elastic band in our DFT code (209 atoms): 3,065 s on 32 vCPUs (AMD EPYC 9755).", "HSE06 single point with a search for lower states in our DFT code, 3 runs (209 atoms): 513 to 1,739 s each on 32 vCPUs (AMD EPYC, Intel Xeon).", "HSE06 relaxation of a reaction's end in our DFT code (207 atoms): 15 s on one H100.", "HSE06 single point with a search for lower states in our DFT code (207 atoms): 33 s on one H100.", "HISS single point with a search for lower states in our DFT code, 3 runs (209 atoms): 609 to 666 s each on 32 vCPUs (AMD EPYC).", "HISS single point with a search for lower states in our DFT code, 2 runs (207 to 208 atoms): 47 to 64 s each on one H100.", "RPBE single point with a search for lower states in our DFT code, 5 runs (207 to 209 atoms): 84 to 159 s each on 16 vCPUs (AMD EPYC, Intel Xeon, Intel Xeon 6975P-C).", "r²SCAN+rVV10 single point with a search for lower states in our DFT code, 5 runs (207 to 209 atoms): 103 to 575 s each on 16 vCPUs (AMD EPYC, AMD EPYC 9755, Intel Xeon).", "r²SCAN displacements of hydrogen in our DFT code, 3 runs (209 atoms): 218 to 511 s each on 16 vCPUs (Intel Xeon)."]}